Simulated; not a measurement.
{"property": "capture of carriers at a defect's level", "host": "monoclinic HfO₂", "formula": "HfO2", "space_group": "P2_1/c", "defect": "Nb on a site of Hf next to a vacancy of Hf", "symbol": "Nb_Hf–v_Hf", "level": "(-2/-3)", "series": ["Capture at the levels of Nb_Hf–v_Hf in monoclinic HfO₂", "Capture at the (-2/-3) level of Nb_Hf in monoclinic HfO₂, alone and with a neighbouring defect", "Capture at the (-2/-3) level of v_Hf in monoclinic HfO₂, alone and with a neighbouring defect"], "method": "Every value is calculated by DFT, and not measured, in our plane-wave PAW DFT code. Each is under its method's name: the screened hybrid HSE06; DD-r²SCAN, which is r²SCAN with a share of 1/ε∞ = 0.22 of unscreened exact exchange; the middle-range hybrid HISS; or plain r²SCAN, whose gap is too narrow. The cell has 144 sites, on r²SCAN's lattice, with one mean-value k-point and smooth cutoffs centred on 510 eV (HSE06 and HISS) and 540 eV (DD-r²SCAN and r²SCAN). Each charge's start came from a search of many sites, shapes and spins in r²SCAN and HSE06, on an earlier build. HSE06 relaxed those starts. To find two states that a downhill path joins, one charge's structure is then given the other charge and relaxed. Each method relaxed both states at those spins, and followed each along the line through the minima, with closed shells kept unpolarised. Lower electronic states were searched for at both minima's structures, and not at the other points. The points take a looser SCF tolerance than the default, which moved a test's energy by under 0.2 meV. Where the carrier leaves its orbital on the defect, the difference of the two curves is extended as a straight line. Levels have Kumagai and Oba's correction (Phys. Rev. B 89, 195205), and count from that method's own band edges. The ions beyond the cell are added, as a second vibration that a point charge displaces, to the relaxation energies, Huang–Rhys factors, light, barriers and cross-sections. Cross-sections follow Alkauskas, Yan and Van de Walle (Phys. Rev. B 90, 075202), on each method's anharmonic curves. All take HSE06's electron–phonon coupling with the bands within 26 meV of the edge, uncorrected for the cell's charge, and a point charge's Sommerfeld factor at HSE06's harmonic mean mass. That analysis is by our own code. There is no spin–orbit coupling, dispersion term, vibrational entropy or narrowing of the gap by vibrations.", "lab_check": {"result": "This kind missed most of the marks that were set before it was compared with measurements. Only its levels passed. The figures are HSE06's, mostly for Si, Ge and GaN, and no gate oxide or silicon nitride was checked.", "levels": "Passed in HSE06 and DD-r²SCAN, and missed in the other two. 55 of 57 were found, and missed by 0.13 eV on average (10% of the gap), and by up to 0.67. DD-r²SCAN's missed by 0.13, HISS's by 0.18 and r²SCAN's by 0.28. Differences within a host missed by 0.14 eV, which is 90% of their mean size, though those over 0.2 eV had the right sign in 93% of pairs. The only three in oxides (Ga₂O₃ and ZnO) were all about 0.4 eV too shallow (34 to 71% of their depth). HSE06's gaps of GaN and AlN are 8% too narrow, and the other hybrids' 5 to 16% too wide. Oxides' gaps may be further off.", "relaxation_energies": "Missed. 20 were too large by 0.17 eV on average (53% of the measured mean), as an offset and not a factor, and the other hybrids' were larger still. In GaN about 0.07 eV of that comes from how the measured ones are defined. Changes within a host were good to 28%, and those over 0.1 eV had the right sign in 96% of pairs. Ten phonon energies were 37% too low, largely as they leave out the ions beyond the cell.", "light": "Missed. All 16 energies were too low, by 0.45 eV on average (17%; DD-r²SCAN's missed by 12% and HISS's by 11%) and by up to 1.3 in ZnO, though changes over 0.2 eV within a host all had the right sign. Ten widths in GaN were within 11% on average, but their order was unreliable.", "cross_sections": "Missed badly. 30 of 44 got a value. The 16 that release under three times their relaxation energy were off by a median factor of 10, and by up to 10⁵. The other 14 were off by a median factor of about 6,000, and by up to 10¹⁰ or more, nearly all too low, as were all 7 at attractive centres.", "barriers": "Missed. The cross-sections' own had a value for only 11, which missed by 0.02 eV on average, or as much as their size. Of the 16 classical barriers on the curves, 8 were under 0.1 eV, and the rest were 0.12 to 2.3 eV. So a high barrier or a small cross-section here doesn't show that the real capture is slow."}, "known_error": "A random sample, of 69 levels of 25 defects, was repeated in HSE06 in a cell about twice as large, at one k-point. In gaps over 2 eV the levels moved by 0.3% of the gap on average, the relaxation energies by 1.5% of their mean and the barriers by 5% of theirs. In narrower gaps those were 1.3%, 7% and 27%, the last mostly in a few cases. Cross-sections typically moved under twofold, but at worst by over 10⁵ (in Ge). By the later, fuller set of those repeats, about one in nine distances between the minima, and one in seven Huang–Rhys factors, moved by 10% or more. Searching 26 crossings in all coordinates changed their barriers by about 20% of their mean, and lowered 5 by over 0.1 eV. In a small cell, VASP's HSE06 repeated 172 sums of the two relaxation energies to 0.3% of their mean in the wider gaps, and to 0.5% in the narrower. In one more it ended in another electronic state, and was 55% higher. A barrier that rests on an extended curve is rough. Searching 61 defects again, with three times the random moves, found a lower state at 7 of their 183 stable charges (4%).", "definitions": "Q is the mass-weighted distance along the straight line from the higher charge's minimum (x = 0) to the lower's (x = 1). A charge's relaxation energy is its energy at the other's structure above its own minimum. Its phonon energy is from the cell's curvature along Q about that minimum, and its Huang–Rhys factor counts the phonons in its relaxation. A barrier on the curves is the least classical energy at which the two states meet, with the carrier at its band's edge. Tunnelling or a crossing off the line can make a real activation energy far lower, and a repulsive centre's field adds to it. Marcus's is (released − λ)²/4λ, for the mean relaxation energy λ, where the two are within twofold. A capture is inverted if it releases more than the final charge's relaxation energy. Light's energies are vertical ones, between the level and that band's edge. They're given where they lie in the gap and both charges keep the carrier on the defect, and don't show that it glows. A width is at half height, for a Gaussian. It takes one vibration along the line for all those in the cell, and so is narrower than they would give wherever soft and stiff ones both take part. A cross-section is for direct capture by many phonons alone, into one final structure, and is the coefficient over √(3kT/m), with the density-of-states mass. It leaves out capture through excited or hydrogen-like states, other vibrations, Auger capture and light, so a real one can be far larger. The carrier is taken to be in its band, though many oxides trap holes by themselves. A host's atom between the sites, with an empty site beside it, has sometimes just swung aside by about 1 Å, with its bonds whole. A small v is a vacancy.", "notes_with_values_in_HSE06_unless_they_name_another_method": ["In this host HSE06 traps a hole with no defect, about 0.11 eV from its band's edge. So a defect binds one only by as much as its level is deeper than that.", "Some of these results are doubtful; see the notes after them."], "band_gap_eV": {"HSE06": 5.72, "DD-r²SCAN": 6.58, "HISS": 6.58, "r²SCAN": 4.59}, "level_above_valence_band_eV": {"HSE06": 1.66, "DD-r²SCAN": 2.19, "HISS": 2.3, "r²SCAN": 0.9}, "distance_between_the_minima_u½Å": {"HSE06": 3.31, "DD-r²SCAN": 3.34, "HISS": 3.33, "r²SCAN": 3.15}, "longest_move_of_an_atom_Å": {"HSE06": 0.23, "DD-r²SCAN": 0.22, "HISS": 0.22, "r²SCAN": 0.22}, "part_of_each_relaxation_energy_from_ions_beyond_the_cell_eV": 0.28, "states": [{"charge": -2, "net_spin_μB": 1, "structure_in_HSE06": "One Nb lies on a 7-fold site of Hf, with 7 O at 1.79 to 2.41 Å. A 7-fold site of Hf is empty, 3.09 Å from the Nb.", "relaxation_is_a_rough_one_from_an_extended_curve_in": "HSE06 and r²SCAN", "relaxation_energy_eV": {"HSE06": 1.43, "DD-r²SCAN": 1.53, "HISS": 1.66, "r²SCAN": 1.13}, "phonon_energy_meV": {"HSE06": 30, "DD-r²SCAN": 30, "HISS": 31, "r²SCAN": 28}, "Huang_Rhys_factor": {"HSE06": 42.0, "DD-r²SCAN": 44.0, "HISS": 48.0, "r²SCAN": 34.0}}, {"charge": -3, "net_spin_μB": 0, "structure_in_HSE06": "One Nb lies on a 7-fold site of Hf, with 7 O at 1.79 to 2.41 Å. A 7-fold site of Hf is empty, 3.08 Å from the Nb.", "relaxation_energy_eV": {"HSE06": 1.59, "DD-r²SCAN": 1.65, "HISS": 1.7, "r²SCAN": 1.42}, "phonon_energy_meV": {"HSE06": 34, "DD-r²SCAN": 35, "HISS": 36, "r²SCAN": 33}, "Huang_Rhys_factor": {"HSE06": 42.0, "DD-r²SCAN": 43.0, "HISS": 43.0, "r²SCAN": 38.0}}], "electron_capture": {"reaction": "Nb_Hf–v_Hf(-2) + e⁻ → Nb_Hf–v_Hf(-3)", "centre": "repulsive", "energy_released_eV": {"HSE06": 4.06, "DD-r²SCAN": 4.39, "HISS": 4.28, "r²SCAN": 3.69}, "Marcus's_barrier_eV": {"HSE06": 1.08, "DD-r²SCAN": 1.24, "HISS": 1.0, "r²SCAN": 1.14}, "emitted_light_eV": {"HSE06": 2.47, "DD-r²SCAN": 2.74, "HISS": 2.58, "r²SCAN": 2.27}, "its_width_at_0_K_eV": {"HSE06": 0.58, "DD-r²SCAN": 0.59, "HISS": 0.6, "r²SCAN": 0.57}, "absorbed_light_that_frees_the_carrier_eV": {"DD-r²SCAN": 5.91, "HISS": 5.94}, "direct_multiphonon_cross_section_at_300_K_cm²": {"HSE06": "under 1e-24", "DD-r²SCAN": "under 1e-24", "HISS": "under 1e-24", "r²SCAN": "under 1e-24"}, "in_HSE06": {"coupling_eV_per_u½Å": 0.016, "coupling_taken_at": "Nb_Hf–v_Hf(-2)", "Sommerfeld_factor_at_300_K": 0.00016}}, "hole_capture": {"reaction": "Nb_Hf–v_Hf(-3) + h⁺ → Nb_Hf–v_Hf(-2)", "centre": "attractive", "energy_released_eV": {"HSE06": 1.66, "DD-r²SCAN": 2.19, "HISS": 2.3, "r²SCAN": 0.9}, "barrier_rests_on_an_extended_curve_in": "HSE06, DD-r²SCAN, HISS and r²SCAN", "barrier_on_the_curves_eV": {"HSE06": 0.01, "HISS": 0.07, "r²SCAN": 0.01}, "Marcus's_barrier_eV": {"HSE06": 0.0, "DD-r²SCAN": 0.06, "HISS": 0.06, "r²SCAN": 0.03}, "emitted_light_eV": {"DD-r²SCAN": 0.67, "HISS": 0.63}, "absorbed_light_that_frees_the_carrier_eV": {"HSE06": 3.25, "DD-r²SCAN": 3.84, "HISS": 4.0, "r²SCAN": 2.32}, "doubts_on_the_cross_section": "A value over 1.4e-14 cm² passes what s-wave scattering allows at 300 K, so it only shows that the capture is very fast.", "direct_multiphonon_cross_section_at_300_K_cm²": {"HSE06": 7.7e-13, "DD-r²SCAN": 7.9e-14, "HISS": 1.5e-13, "r²SCAN": 6.1e-13}, "its_range_among_the_hybrids_in_decades": 1.0, "in_HSE06": {"coupling_eV_per_u½Å": 0.024, "coupling_taken_at": "Nb_Hf–v_Hf(-2)", "Sommerfeld_factor_at_300_K": 45.0, "coefficient_at_300_K_cm³_per_s": 5.1e-06, "cross_section_cm²": {"150 K": 1.5e-12, "450 K": 5e-13}, "its_activation_energy_near_300_K_eV": -0.03}}, "agreement_between_methods": {"the_level_lies": {"in the gap's lower half": "HSE06, DD-r²SCAN, HISS and r²SCAN"}, "the_lower_barrier_on_the_curves_is": {"the hole's": "HSE06, DD-r²SCAN, HISS and r²SCAN"}, "the_electron's_capture_is": {"inverted": "HSE06, DD-r²SCAN, HISS and r²SCAN"}, "the_hole's_capture_is": {"inverted": "HSE06, DD-r²SCAN and HISS", "not inverted": "r²SCAN"}, "range_of_λ_among_the_hybrids_as_percent_of_its_mean": 11}, "atoms_in_HSE06": {"orbital_that_takes_the_carrier": "By Löwdin's projections at x = 0.5 and one k-point, which can make like atoms differ, it has 71% on O4 (mostly p) and 7% on O13 (mostly p), and 3% on the half of the atoms that is furthest from the defect.", "bonds_and_near_distances_that_change_most_Å_from_-2_to_-3": ["Hf1–O4 2.215 → 1.989", "Hf2–O4 2.111 → 1.920", "O4–O9 3.278 → 3.438", "Hf2–O15 2.185 → 2.318", "Hf2–O17 2.116 → 2.243", "Hf1–O16 2.119 → 2.242", "Hf1–O14 2.239 → 2.342", "O1–O4 2.920 → 3.022", "O8–O4 3.926 → 3.841"], "shortest_distances_between_a_vacancy's_neighbours_Å": ["O–O 2.66 → 2.66 (2.57 in the perfect crystal)", "O–O 2.68 → 2.72 (2.53 in the perfect crystal)", "O–O 2.80 → 2.79 (2.53 in the perfect crystal)", "O–O 2.80 → 2.81 (2.57 in the perfect crystal)", "O–O 2.87 → 2.87 (2.65 in the perfect crystal)", "O–O 2.96 → 2.96 (2.73 in the perfect crystal)"], "columns": "atom | place at x = 0, in Å from the defect's middle | move to x = 1, in Å | moments at x = 0 and 1, in μB | Bader charges likewise", "nearest_atoms": ["Nb1 | 1.13 -0.22 1.03 | 0.00 0.00 -0.02 | 0.00 0.00 | 2.88 2.88", "O3 | 0.17 -1.72 1.81 | -0.01 0.01 0.02 | 0.00 0.00 | -1.31 -1.31", "O4 | -0.07 1.98 -1.57 | 0.11 -0.11 -0.16 | 0.84 0.00 | -0.77 -1.27", "O5 | 2.00 1.22 2.53 | 0.00 0.02 0.01 | 0.00 0.00 | -1.39 -1.40", "O6 | 2.41 1.34 -0.05 | 0.00 -0.03 0.01 | 0.00 0.00 | -1.40 -1.41", "O7 | 2.98 -1.34 0.17 | 0.01 0.00 -0.01 | 0.00 0.00 | -1.41 -1.41", "O8 | -1.87 -1.36 -2.59 | 0.00 0.00 -0.01 | 0.00 0.00 | -1.34 -1.34", "O9 | -2.83 1.45 0.12 | 0.00 0.01 0.00 | 0.00 0.00 | -1.36 -1.36", "O10 | 2.44 -1.26 2.76 | 0.00 0.02 -0.01 | 0.00 0.00 | -1.40 -1.40", "O11 | -2.35 -1.46 0.24 | 0.00 0.00 -0.01 | 0.00 0.00 | -1.34 -1.34", "O12 | -2.37 1.39 -2.82 | -0.05 0.00 0.01 | 0.00 0.00 | -1.35 -1.36", "Hf1 | -0.75 2.37 -3.65 | 0.06 -0.05 0.11 | 0.01 0.00 | 2.76 2.75", "Hf2 | 1.85 2.84 -1.45 | -0.15 -0.05 -0.03 | 0.01 0.00 | 2.74 2.71", "O14 | -1.80 1.33 -5.33 | -0.01 -0.02 0.00 | 0.00 0.00 | -1.41 -1.41", "O15 | 2.91 3.85 0.17 | -0.01 0.00 0.02 | 0.00 0.00 | -1.41 -1.42", "O16 | -1.36 3.84 -5.04 | 0.01 0.00 0.01 | 0.00 0.00 | -1.41 -1.42", "O17 | 3.36 3.95 -2.44 | 0.00 0.00 -0.01 | 0.00 0.00 | -1.41 -1.42"]}, "curves_in_HSE06": {"columns": "x | Q in u½Å | the cell's energy in eV above its own minimum, of Nb_Hf–v_Hf(-2) | of Nb_Hf–v_Hf(-3). Brackets mark a point that the curve leaves out, as one charge's electrons are changing their state there or before it, and a dash one that wasn't obtained.", "points": ["-1.55 | -5.14 | 2.596 | 6.954", "-1.13 | -3.74 | 1.394 | 5.087", "-0.73 | -2.42 | 0.593 | 3.532", "-0.35 | -1.15 | 0.136 | 2.253", "0.00 | 0.00 | 0.000 | 1.303", "0.25 | 0.83 | 0.073 | 0.760", "0.50 | 1.66 | 0.291 | 0.350", "0.75 | 2.49 | 0.645 | 0.091", "1.00 | 3.31 | (1.060) | 0.000", "1.31 | 4.35 | (1.287) | 0.155", "1.61 | 5.34 | – | 0.616", "1.91 | 6.32 | – | 1.415", "2.21 | 7.33 | – | 2.614"]}, "host_crystal": {"primitive_cell_Å": ["5.1136 0.0000 -0.0068", "0.0000 5.1816 0.0000", "-0.8647 0.0000 5.2237"], "supercell_matrix": [[-1, 2, -1], [1, 2, 1], [2, -1, -1]], "nearest_image_Å": 12.4, "means_over_directions_in_r²SCAN": {"optical_permittivity": 4.55, "static_permittivity": 17.6, "mean_longitudinal_optical_phonon_meV": 83}, "masses_of_one_band_and_valley_in_HSE06": {"electron": {"density_of_states": 1.6, "harmonic_mean": 1.3}, "hole": {"density_of_states": 3.1, "harmonic_mean": 2.7}}}, "notes_on_the_results": {"notes_with_values_in_HSE06_unless_they_name_another_method": ["Nb_Hf–v_Hf(-2) is never the lowest charge (a negative U), by at least 0.15 eV: +1 and -3 are equal at 1.81 eV from the valence band's edge."]}, "run_times": ["HSE06 relaxation and search for lower electronic states in our DFT code, 3 runs (143 atoms): 29 to 44 s each on one H100.", "HSE06 in our DFT code: both charges' relaxations, the points of both curves, and the searches for lower electronic states (143 atoms): 264 s on one H100.", "HSE06 relaxation of the perfect supercell, and band edges in the primitive cell, in our DFT code (144 atoms): 19 s on one H200.", "HSE06 electron–phonon couplings with the band edges in our DFT code (143 atoms): 175 s on one H100.", "DD-r²SCAN in our DFT code: both charges' relaxations, the points of both curves, and the searches for lower electronic states (143 atoms): 302 s on one H100.", "DD-r²SCAN relaxation of the perfect supercell, and band edges in the primitive cell, in our DFT code (144 atoms): 17 s on one H200.", "HISS in our DFT code: both charges' relaxations, the points of both curves, and the searches for lower electronic states (143 atoms): 308 s on one H100.", "HISS relaxation of the perfect supercell, and band edges in the primitive cell, in our DFT code (144 atoms): 49 s on one H200.", "r²SCAN in our DFT code: both charges' relaxations, the points of both curves, and the searches for lower electronic states (143 atoms): 1,240 s on 32 vCPUs (Intel Xeon 6975P-C).", "r²SCAN relaxation of the perfect supercell, and band edges in the primitive cell, in our DFT code (144 atoms): 20 s on 32 vCPUs (AMD EPYC)."]}